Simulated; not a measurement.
{"formula": "Co2FeAl", "space_group": "Fm-3m", "property": "dilute substitutional solute", "of": {"solute": "Hf"}, "method": {"name": "r²SCAN supercell, relaxed in a fixed cell and corrected for its strain", "program": "dft", "known_error": "In pure non-magnetic metals, plain r²SCAN missed 22 measured heats of solution by 0.13 eV on average and up to 0.5, 32 changes of volume by 0.6 Å³ and up to 3.8, with transition metals' the worst, and 18 bindings with a vacancy by 0.07 eV and up to 0.2, and all three heats at saturation were 0.3 to 0.7 eV too high; no compound was checked; no magnet was checked in this functional."}, "notes": ["One atom of Hf took the place of one of Fe or Al or Co in a ferromagnetic supercell of 64 atoms that repeats every 9.8 Å, and the atoms were relaxed in the fixed cell. Each of three unlike sites was calculated.", "No site between the atoms was calculated. Each relaxation kept its starting symmetry, so a lower form with less would have been missed. Zero-point motion and the entropy of vibrations are left out.", "The remaining notes are on the crystal's structure and ground state.", "r²SCAN can give a metal moments that are too large, or that the real one lacks, and can choose the wrong order."], "structure": {"cell": {"a": 5.659}, "sites": [["Co", "8c", 0.25, 0.25, 0.25], ["Fe", "4a", 0, 0, 0], ["Al", "4b", 0.5, 0.5, 0.5]], "relaxed_in": "r²SCAN", "starting_structure": "a calculated one from the Materials Project"}, "values": {"replaces": "Fe", "heat_of_solution_from_its_element_eV": -0.42, "chemical_potential_of_the_replaced_atom_for_that_heat_from_its_element_eV": -0.5, "heat_of_solution_at_saturation_eV": 0.72, "change_of_volume_Å3_per_solute_atom": 9.4, "solute_moment_μB": -0.2}, "ground_state": {"method": "r²SCAN", "program": "dft", "energy_above_hull_meV_per_atom": 0, "magnetic_order": "ferromagnetic"}, "notes_on_the_results": {"notes": ["Its heat of solution on Fe is −0.42 eV, counted from hcp Hf (space group P6_3/mmc), so dissolving it gives off heat. That is for the growth of the host that favours the solute most, with a chemical potential, counted from the element at 0 K, of −0.50 eV for Fe, in equilibrium with elemental Co and solid CoAl from the Materials Project. It would be −0.22 eV on Al and 1.62 eV on Co, in the growth that favours each. So those differences aren't site preferences. In a growth in which the host is poorest in Fe, the Hf prefers the site of Fe to that of Al by 0.25 eV. In a growth in which the host is poorest in Al, the Hf prefers the site of Fe to that of Al by 0.16 eV. In a growth in which the host is poorest in Co, the Hf prefers the site of Fe to that of Al by 0.25 eV. At saturation the heat on Fe is 0.72 eV, with chemical potentials, counted from the elements at 0 K, of −1.14 eV for Hf and −0.50 eV for Fe, in equilibrium with solid Co₂HfAl from the Materials Project. The higher that is, the less dissolves.", "Relaxing moves the nearest atoms: 8 Co by 0.06 Å outwards on average; 6 Al by 0.04 Å outwards on average. By the cell's stress and the host's bulk modulus, each atom of Hf would swell the crystal by 9.4 Å³, or 83% of a mean atom's volume. For the fixed cell's strain, 0.05 eV has been taken off its energy there. For so large a misfit, larger cells changed the heats by up to 0.2 eV in our tests. The Hf has a moment of 0.22 μB, against the host's. It changes the crystal's net moment by −4.27 μB."]}, "run_times": {"this_property": ["Choice of a supercell: 3 s on 16 vCPUs (Intel Xeon).", "r²SCAN single point, 3 runs (4 atoms, 3,456 k-points, spin-polarised): 8 to 10 s each on 4 vCPUs, summing to 27 s.", "r²SCAN single point, 3 runs (64 atoms, 6×6×6 k-mesh, spin-polarised): 93 s to 2.7 min each on 16 vCPUs (AMD EPYC), summing to 5.8 min.", "r²SCAN relaxation in a fixed cell, 6 runs (64 atoms, 3×3×3 k-mesh, spin-polarised): from 33 s (4 steps) to 83 s (6 steps) on 16 vCPUs (AMD EPYC), summing to 5.2 min.", "Together these used 3.0 vCPU-hours.", "Its runs, timed or not, include those on the perfect crystal, but not any shared ones behind its elements' energies and its competing phases."]}}